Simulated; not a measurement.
{"step": "H2* → 2 H*", "covered_by": "CO*, 6 in the cell, or 5.9 a nm²", "face": "Ru(0001)", "about": "Part of a network of reactions for the thermal atomic layer deposition of Ru on itself. The slab was cut from the crystal at rev-vdW-DF2's lattice (a = 2.711, c = 4.276 Å), and is 6.4 Å thick, with its lowest 50% of atoms held. In rev-vdW-DF2's tests of this slab with Cl, CO and an adatom, a finer k-mesh than the energies' moved an energy of adsorption by up to 0.01 eV (0.5%), a wider cell (where the site was the same) by 0.01 eV (0.6%), and more held layers by 0.07 eV (3.3%), where the percentages are of those energies' mean size.", "method": "Plane-wave PAW DFT in our DFT code. rev-vdW-DF2 made the structures and vibrations, from starts that learned potentials proposed, and r²SCAN+rVV10, optB88-vdW and RPBE are single points on those structures. optB88-vdW is close kin to rev-vdW-DF2, so their agreement shows little. RPBE has no dispersion, so it binds large fragments too weakly, to the slab and to each other. A star marks what is adsorbed. Energies are electronic, with no zero-point energy unless they say so. PET-MAD ran with D3 dispersion. The slab is Ru64, with its lowest 32 atoms held, in a cell of 1.02 nm² by 22.5 Å, with a dipole correction. Its k-mesh is 2×2 shifted for structures and 3×3 shifted for energies, which are extrapolated from a Gaussian smearing of 0.2 eV. Each energy had a search for lower electronic states. rev-vdW-DF2's also tested for a magnet, and the other methods have spin only where it found one. In a bond or a structure the slab's atoms are marked (s) and the layer's (l), and z is from the slab's highest atom under the layer alone. Atoms count as bonded within 1.22 times the sum of their covalent radii plus 0.1 Å, and hollows of different stacking aren't told apart. Wavenumbers are with the slab held still, so by the reduced mass the stretch of a bond to one of its atoms is too low, by up to about half where that atom is much the lighter. The layer is held still too, so the stretch of a heavy atom's bond to one of its light atoms can be several times too low. The layer's copies are spectators, and whatever the equation names is added to them. Every structure has that same count, which stay whole on the slab but are arranged anew, and its energy is taken against the layer alone, as its own search arranged it, which needn't be the lowest way. What is added can squeeze the spectators into the rest of a small cell, which can cost more than on a wide face at this coverage. Only a metal atom that is added, bare or in a complex, may bond to spectators, and not if one of its ligands is their like. Any other bond to one counts as another species, and so as another step. Whether such a layer would form, or last at a process's temperature, isn't tested here. Each reactant and product is at its lowest found, in a cell of its own with the whole layer. But H2* was sought by landing the free molecule, so a lower form may lie behind a barrier. A path may pass through such a form, and the values still count from the given one.", "the_layer_alone_in_rev-vdW-DF2": {"copies_by_their_bonds": {"C to 1 Ru": 6}}, "search": "The learned potential PET-MAD began 18 scans and 40 guesses with the bonds half made, tried tops in 64 further arrangements of the spectators, and refined the lowest. DFT tried 3 of its lowest paths, and a lower one may exist. Moves between sites, of the spectators too, are taken to be faster than the step.", "known_errors": ["Against 15 barriers of small molecules on Ru, Rh, Ir and NiAl, derived from measurements (three are those of functionals that match molecular beams, one of them RPBE), the mean absolute error was 0.41 eV (46% of the mean size) in rev-vdW-DF2, 0.50 (55%) in r²SCAN+rVV10, 0.35 (39%) in optB88-vdW and 0.16 (18%) in RPBE. On average rev-vdW-DF2 put the 7 from the gas 0.56 eV (77%) too low, the 5 splittings on the surface 0.29 eV (31%) too low and the 3 recombinations 0.28 eV (22%) too high. In rev-vdW-DF2, 29 differences between them of over 0.2 eV (0.87 on average) were 58% off, and 86% had the right sign. So rev-vdW-DF2 missed our pass mark (0.2 eV and 25%, with differences under 50% off and 85% right in sign). RPBE met it. Trends between faces are barely tested. No measured case had a halogen, a precursor or a large ligand, or was on Mo or a silicide.", "That check is of clean faces. Among spectators only two values were checked, water's binding among O on Ru and CO's barrier to burning among O on Rh (with 0.44 of a layer, against the measured 0.5), and the mean absolute error was 0.18 eV (20% of the mean size) in rev-vdW-DF2, 0.33 (37%) in r²SCAN+rVV10, 0.18 (21%) in optB88-vdW and 0.27 (30%) in RPBE. These are too few for a pass.", "A lower arrangement may exist. A fragment that is no step's reactant has seldom had such a start.", "Of 161 random states and tops on covered faces, a search twice as long from another seed found one lower by over 0.1 eV for 29 (18%), by 1.12 eV at most, and only a higher one for 25. It found one for 1 of the 2 that had none.", "In 14 random cases with no spin in the narrower cells, VASP's r²SCAN+rVV10 gave the saddles' heights over their two ends within 0.008 eV of this program's on average (1.0% of their mean size), and 0.04 eV at worst."], "outcome": "The top is a saddle that was converged on DFT's forces, with a negative curvature along its mode. DFT relaxations from its two sides gave the structures before and after it. Those could stop at 0.05 eV/Å, so either may be a shelf and no true minimum.", "top_above_the_reactants_eV": {"covered": {"rev-vdW-DF2": 0.05, "r²SCAN+rVV10": 0.03, "optB88-vdW": 0.07, "RPBE": 0.06, "range": "0.04 eV, of values near zero (0.04 eV without RPBE)"}, "clean": {"rev-vdW-DF2": 0.04, "r²SCAN+rVV10": 0.02, "optB88-vdW": 0.05, "RPBE": 0.04}}, "top_above_the_free_molecule_eV": {"covered": {"rev-vdW-DF2": -0.46, "r²SCAN+rVV10": -0.59, "optB88-vdW": -0.31, "RPBE": -0.03, "range": "0.56 eV, 161% of their mean size (0.28 eV without RPBE)", "signs": "too near zero to tell"}, "clean": {"rev-vdW-DF2": -0.49, "r²SCAN+rVV10": -0.67, "optB88-vdW": -0.39, "RPBE": -0.25}}, "top_above_the_products_eV": {"covered": {"rev-vdW-DF2": 0.76, "r²SCAN+rVV10": 0.75, "optB88-vdW": 0.68, "RPBE": 0.65, "range": "0.11 eV, 15% of their mean size (0.08 eV without RPBE)"}, "clean": {"rev-vdW-DF2": 0.75, "r²SCAN+rVV10": 0.79, "optB88-vdW": 0.72, "RPBE": 0.7}}, "reaction_energy_eV": {"covered": {"rev-vdW-DF2": -0.71, "r²SCAN+rVV10": -0.72, "optB88-vdW": -0.61, "RPBE": -0.59, "range": "0.13 eV, 20% of their mean size (0.11 eV without RPBE)", "signs": "agree"}, "clean": {"rev-vdW-DF2": -0.71, "r²SCAN+rVV10": -0.77, "optB88-vdW": -0.67, "RPBE": -0.66}}, "rise_of_the_top_from_the_clean_face_eV": {"rev-vdW-DF2": 0.03, "r²SCAN+rVV10": 0.08, "optB88-vdW": 0.08, "RPBE": 0.22, "range": "0.19 eV, 185% of their mean size (0.05 eV without RPBE)", "signs": "too near zero to tell"}, "entrance": "PET-MAD pressed the molecule through the layer onto the slab and lifted it off in several ways, and DFT relaxed only the highest point of the lowest one or two, with the height of its centre held and springs that keep its bonds from stretching far, which can raise it. A point whose layer then moved by over 0.8 Å is passed over, so the easiest way in may be lower. It lay 4.2 Å from the slab, and at -0.06 eV against the free molecule in rev-vdW-DF2. So no clear barrier over the gas was seen, but the potential may hide one further in.", "rates": {"about": "By transition-state theory, at kT/h over the highest in free energy of the top and the two sides, with no tunnelling, diffusion or count of equivalent paths. Where two fragments meet, a constant is per site, and is to be multiplied by both coverages. The adsorbate's atoms vibrate harmonically on a rigid slab, with imaginary modes and those under 50 cm⁻¹ raised to that, which understates the entropy of what is loosely bound. They leave out the layer's own vibrations and the entropy of its arrangements.", "°C": [200, 300, 400], "forward": "In every method its free energy only falls, so it's at the theory's ceiling of kT/h, about 1e13 per s.", "backward": {"rev-vdW-DF2_zero_point_change_to_the_top_eV": -0.05, "rev-vdW-DF2_prefactor_over_the_top_at_300_°C_per_s": "4.6e+13", "log10_rate_constant_per_s": {"rev-vdW-DF2": [5.5, 7.0, 8.1], "r²SCAN+rVV10": [5.4, 7.0, 8.1], "optB88-vdW": [6.6, 7.9, 8.9], "RPBE": [6.7, 8.0, 9.0], "range": [1.3, 1.0, 0.9], "range_without_RPBE": [1.2, 0.9, 0.8]}}, "from_the_gas": {"about": "Of an ideal gas that is trapped at every collision, and then either leaves or takes this step, on 15 sites a nm². It assumes a free way to where the path begins, which may be a ready hole in the layer, so the real chance may be orders of magnitude lower.", "collisions_per_site_and_s_at_10_Pa": [57000.0, 52000.0, 48000.0], "log10_chance_per_collision_if_the_way_in_is_free": {"rev-vdW-DF2": [0.0, 0.0, 0.0], "r²SCAN+rVV10": [0.0, 0.0, 0.0], "optB88-vdW": [0.0, 0.0, 0.0], "RPBE": [-1.3, -1.3, -1.2], "range": [1.3, 1.3, 1.2], "range_without_RPBE": [0.0, 0.0, 0.0]}}}, "in_rev-vdW-DF2": {"apart": {"H2*": "H to 1 Ru (×2)", "H*": "H to 3 Ru"}, "along_the_path": {"before": {"eV_against_the_top_on_the_structures_mesh": -0.05, "parting_H1–H2_Å": 0.91, "bonded": "H to 1 Ru (×2)"}, "top": {"eV_against_the_top_on_the_structures_mesh": 0.0, "parting_H1–H2_Å": 1.2, "bonded": "H to 1 Ru (×2)"}, "after": {"eV_against_the_top_on_the_structures_mesh": -0.63, "parting_H1–H2_Å": 3.07, "bonded": "H to 3 Ru (×2)"}}, "at_the_top": {"bonds_to_the_slab_Å": {"H1–Ru(s)": [1.66], "H2–Ru(s)": [1.65]}, "bader_charge_e": -0.11, "bader_charges_e": {"H1": -0.05, "H2": -0.06}, "work_function_eV": {"the_layer_alone": 6.17, "with_it": 6.19}, "wavenumbers_cm-1": "789i 210 293 345 1833 1912", "to_the_nearest_spectators_Å": ["H2–C(l) 3.01", "H1–C(l) 3.58", "H2–C(l) 4.01"], "structure_Å": "H1 0.00 0.00 1.48; H2 -0.07 1.20 1.52; Ru(s) -0.07 0.66 -0.04; C(l) -3.00 0.64 1.87; C(l) -1.44 -3.27 1.33; C(l) 0.19 5.19 1.86"}}, "doubts": ["Some of these results are doubtful; see the notes after them."], "notes_on_the_results": {"doubts": ["On PET-MAD 9 of 40 starts of H2* on the clean face broke up, so it may split as it lands. Its state is only the lowest that stayed whole."]}, "run_times": ["a search for a fragment's layers with the learned potential PET-MAD (104 atoms): 2,716 s on 16 vCPUs (AMD EPYC).", "anneals by molecular dynamics, and relaxations with a learned potential, and not DFT (76 atoms): 101 s on one shared H100.", "relaxations with a learned potential, and not DFT (76 atoms): 2 s on one shared H100.", "rev-vdW-DF2 relaxation of a slab in our DFT code, 4 runs (76 atoms): 64 to 133 s each on 16 vCPUs (AMD EPYC).", "rev-vdW-DF2 single point on a slab in our DFT code, with a search for lower electronic states, 3 runs (76 to 78 atoms): 46 to 263 s each on 16 vCPUs (AMD EPYC).", "a search for a fragment's poses with the learned potential PET-MAD (66 atoms): 158 s on 16 vCPUs (AMD EPYC).", "a search for a step's saddles with the learned potential PET-MAD, 2 runs (66 to 78 atoms): 365 to 989 s each on 16 vCPUs (AMD EPYC, Intel Xeon).", "a search for a fragment's poses among spectators with the learned potential PET-MAD (78 atoms): 401 s on 16 vCPUs (AMD EPYC).", "rev-vdW-DF2 search for a saddle and its ends in our DFT code, with the learned potential PET-MAD choosing the steps (78 atoms): 454 s on 16 vCPUs (AMD EPYC).", "r²SCAN+rVV10 single point on a slab in our DFT code, with a search for lower electronic states, 2 runs (76 to 78 atoms): 111 to 127 s each on 16 vCPUs (AMD EPYC).", "optB88-vdW single point on a slab in our DFT code, with a search for lower electronic states, 2 runs (76 to 78 atoms): 48 to 49 s each on 16 vCPUs (AMD EPYC).", "RPBE single point on a slab in our DFT code, with a search for lower electronic states, 2 runs (76 to 78 atoms): 41 to 50 s each on 16 vCPUs (AMD EPYC, Intel Xeon).", "rev-vdW-DF2 force constants of an adsorbate by finite differences in our DFT code (78 atoms): 203 s on 16 vCPUs (AMD EPYC)."]}